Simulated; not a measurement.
{"formula": "Ti2Pt3Cu4", "space_group": "C2/m", "property": "relaxed structure and formation energy", "method": {"name": "r²SCAN", "program": "dft", "known_error": "On alloys and other crystals with few anions or none in our tests, it missed measured formation enthalpies by 0.05 eV per atom and volumes by 1.5% on average. Its competing phases and elements may have used any of our builds. Put on one zero, their energies agreed within 0.13 meV per atom in nine of ten, but about one magnetic run in fifty ended in another state."}, "notes": ["A learned potential took the relaxation's first steps, and DFT finished it. No distortion of lower symmetry was looked for, except any that an order of spins or orbitals brings, so the crystal may be unstable against one.", "The values with spin–orbit coupling rest on a further run, with no atom moved. All the others leave it out.", "The hull is built from a list of measured and predicted phases of these elements, in the same method. Most of those were relaxed by a learned potential and then loosely by DFT, which in a few left the potential's cell as it was.", "In our tests the cohesive energies of 22 transition metals missed by 0.4 eV per atom on average, and a compound carries its elements' errors in proportion.", "The states at the Fermi level are averaged over about 0.1 eV.", "A label such as Pt1 counts that element's sites, in the structure's order.", "The formation energy is relative to ω-Ti (lower in r²SCAN than its usual form), fcc Pt and fcc Cu.", "Our list of phases has no other structure of this formula, so none was compared."], "structure": {"cell": {"a": 8.668, "b": 3.742, "c": 8.148, "beta": 111.4}, "sites": [["Ti", "4i", 0.3327, 0, 0.772], ["Pt", "2a", 0, 0, 0], ["Pt", "4i", 0.3292, 0, 0.4311], ["Cu", "4i", 0.0064, 0, 0.6736], ["Cu", "4i", 0.3327, 0, 0.1049]], "relaxed_in": "r²SCAN", "before_relaxation": {"source": "a calculated one from the Alexandria database", "space_group": "C2/m", "cell": {"a": 8.768, "b": 3.77, "c": 8.229, "beta": 111.51}, "sites": [["Ti", "4i", 0.3327, 0, 0.7719], ["Pt", "2a", 0, 0, 0], ["Pt", "4i", 0.3288, 0, 0.4314], ["Cu", "4i", 0.0067, 0, 0.6738], ["Cu", "4i", 0.3324, 0, 0.1053]]}}, "values": {"formation_energy_eV_per_atom": -0.536, "energy_above_hull_meV_per_atom": 56, "cohesive_energy_eV_per_atom": 5.2, "band_gap_eV": 0.0, "states_at_fermi_level_per_eV_per_atom": 0.4, "unenhanced_sommerfeld_coefficient_mJ_per_K2_per_mol_of_atoms": 0.95, "density_g_per_cm3": 12.62, "volume_Å3_per_atom": 13.67, "magnetic_order": "none", "formation_energy_with_spin_orbit_eV_per_atom": -0.527, "band_gap_with_spin_orbit_eV": 0.0, "states_at_fermi_level_with_spin_orbit_per_eV_per_atom": 0.36, "dimensions_of_bonding": 3, "is_polar": false, "nearest_neighbours_Å": {"Ti–Pt": 2.55, "Cu–Cu": 2.59}, "neighbours": {"Ti": "5 Pt (2 at 2.55, 2 at 2.66 and 1 at 2.77 Å) and 7 Cu at 2.64 to 2.76 Å [cuboctahedron]", "Pt1": "4 Ti at 2.66 Å and 8 Cu (2 at 2.68 and 6 at 2.69 Å) [cuboctahedron]", "Pt2": "3 Ti (2 at 2.55 and 1 at 2.77 Å), 6 Cu (3 at 2.67, 1 at 2.72 and 2 at 2.75 Å) and 3 Pt (1 at 2.76 and 2 at 2.79 Å) [cuboctahedron]", "Cu1": "3 Cu (2 at 2.62 and 1 at 2.79 Å), 3 Ti (1 at 2.64 and 2 at 2.70 Å) and 6 Pt at 2.67 to 2.75 Å [cuboctahedron]", "Cu2": "4 Cu (2 at 2.59 and 2 at 2.62 Å), 4 Pt (1 at 2.67 and 3 at 2.69 Å) and 4 Ti (1 at 2.70, 1 at 2.71 and 2 at 2.76 Å) [cuboctahedron]"}, "shortest_distances_of_other_pairs_Å": {"Ti–Ti": 3.74}, "lowest_mixture_of_other_formulas": [{"formula": "TiPt2Cu", "space_group": "I4/mmm", "share_of_atoms": 0.444, "formation_energy_eV_per_atom": -0.822, "structure_is_from": "Alexandria"}, {"formula": "TiPtCu", "space_group": "I4mm", "share_of_atoms": 0.333, "formation_energy_eV_per_atom": -0.682, "structure_is_by_analogy": true}, {"formula": "Cu", "share_of_atoms": 0.222}], "energy_above_that_mixture_meV_per_atom": 56}, "notes_on_the_results": {"notes": ["No lower state came from starting with parallel or opposed spins."]}, "run_times": {"relaxation_and_ground_state": ["The learned potential PET-MAD, first guess at the structure, which DFT may not use (9 atoms): 13 s on 4 vCPUs (AMD EPYC).", "r²SCAN single point, 7 runs (9 atoms): from 12 s (72 k-points, spin-polarised) to 30 s (240 k-points, spin-polarised, light settings) on 4 vCPUs (AMD EPYC), summing to 2.2 min.", "r²SCAN single point, 5 runs: from 10 s (9 atoms, 800 k-points) to 19 s (18 atoms, 120 k-points, spin-polarised, light settings) on 16 vCPUs (AMD EPYC), summing to 79 s.", "r²SCAN relaxation (9 atoms, 320 k-points, 5 steps): 10 s on 16 vCPUs (AMD EPYC).", "r²SCAN single point with band energies (9 atoms, 450 k-points, bands at 467 k-points): 14 s on 16 vCPUs (AMD EPYC).", "r²SCAN single point with density of states (9 atoms, 144 k-points, 1,152-point k-mesh for the density of states): 14 s on 16 vCPUs (AMD EPYC).", "r²SCAN+SOC single point with density of states (9 atoms, 144 k-points, 1,152-point k-mesh for the density of states): 34 s on 16 vCPUs (AMD EPYC).", "Together these used 50 vCPU-minutes."]}}